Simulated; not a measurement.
{"formula": "La3Ir3O11", "space_group": "Pn-3", "property": "phonon spectrum", "method": {"name": "harmonic phonons by finite displacements in r²SCAN", "program": "The DFT code for the forces and phonopy 4.13 for the interpolation, with our own scripts for the force constants and sums", "known_error": "In our tests on crystals that r²SCAN makes magnetic metals, the highest optical frequency at Γ, without any longitudinal shift, was typically 4% from the measured one and at worst 19% (12 crystals), but it gave a stable ferromagnet (hcp Co) a large imaginary mode in two programs."}, "notes": ["The force constants are from frozen waves at 4 distinct wavevectors, on a superlattice that is at least 19 Å across.", "Its magnetic state has less symmetry than its space group, as has any distortion that comes with it, which can split modes, and where it makes two kinds of one named point, the softer is listed.", "The electrons are smeared by 0.15 eV, which weakens any anomaly that comes from the Fermi surface.", "The sums over the modes are given whether or not the crystal survives to each temperature, and leave out anharmonicity, thermal expansion, the electrons' part and the spins' part.", "The forces are those of its calculated ferrimagnetic order at 0 K.", "The k-points can move a metal's low modes far: in our tests a denser mesh raised one by half in one metal, and made a large imaginary one real in another.", "The spectrum is that of this magnetic state, and weak moments that the real metal lacks could hide an instability.", "An instability that the Fermi surface causes between the calculated wavevectors could be missed, as could a weak one to a uniform strain.", "The Debye temperature is that of a Debye spectrum with the same mean frequency, and can lie far from the usual one, which rests on the sound waves.", "The dispersion's lines are in the reciprocal axes of the conventional cell, and run from Γ up to the wave that doubles the primitive cell. A point with * is interpolated, which is least sure for the lowest branches, and can make a real mode imaginary. Only the lowest and the highest modes are listed, and … stands for the rest.", "The values leave out spin–orbit coupling.", "The remaining notes are on the crystal's structure and ground state.", "Without a U, r²SCAN can turn an insulating oxide or halide with moments into a metal.", "The magnetic orders were compared without spin–orbit coupling, which is strong on Ir, and can change which is lowest.", "r²SCAN can give a metal moments that are too large, or that the real one lacks, and can choose the wrong order."], "caution": "Some of these results are doubtful; see the notes after them.", "values": {"has_imaginary_modes": false, "highest_frequency_cm-1": 642, "optical_frequencies_at_gamma_cm-1": [70, 70, 70, 72, 72, 72, 74, 74, 74, 84, 84, 84, 93, 93, 93, 95, 95, 95, 101, 101, 106, 106, 106, 114, 114, 118, 118, 118, 121, 121, 121, 125, 125, 125, 129, 132, 132, 132, 134, 134, 142, 142, 142, 154, 154, 154, 157, 157, 157, 165, 165, 165, 172, 172, 172, 173, 173, 173, 192, 192, 192, 217, 217, 217, 219, 220, 226, 226, 226, 228, 228, 228, 237, 237, 237, 237, 237, 237, 241, 241, 241, 246, 290, 290, 325, 325, 325, 330, 330, 330, 334, 334, 338, 338, 338, 339, 339, 339, 343, 343, 343, 352, 352, 355, 355, 355, 360, 360, 360, 362, 362, 362, 372, 372, 380, 383, 383, 383, 393, 393, 393, 397, 397, 397, 402, 402, 407, 407, 407, 411, 421, 421, 425, 425, 425, 425, 450, 450, 450, 452, 452, 452, 458, 458, 458, 463, 463, 463, 475, 475, 475, 486, 486, 486, 498, 520, 520, 520, 544, 544, 544, 546, 549, 549, 549, 556, 556, 569, 569, 569, 581, 581, 581, 586, 586, 586, 588, 588, 588, 591, 596, 596, 596, 609, 609, 610, 610, 610, 613, 616, 616, 616, 621, 621, 628, 634, 634, 634, 642, 642, 642], "frequencies_at_zone_boundary_cm-1": {"X": [41, 42, 44, 44, 71, 71, 75, 76, 76, 77, 79, 80, 83, 84, 88, 88, 88, 88, 95, 96, 98, 98, 99, 100, 102, 103, 109, 109, 112, 113, 122, 123, 124, 125, 126, 127, 127, 128, 131, 132, 138, 139, 139, 139, 142, 143, 148, 149, 156, 156, 160, 160, 164, 165, 165, 165, 170, 170, 172, 172, 180, 182, 195, 195, 208, 209, 217, 217, 218, 219, 226, 226, 226, 227, 228, 228, 238, 239, 239, 241, 251, 254, 256, 257, 272, 273, 311, 312, 314, 314, 318, 322, 326, 329, 333, 333, 335, 335, 339, 339, 341, 346, 351, 351, 352, 352, 353, 354, 355, 359, 361, 361, 365, 367, 368, 368, 372, 372, 377, 380, 381, 383, 384, 384, 392, 400, 401, 403, 410, 410, 415, 417, 418, 418, 421, 427, 427, 428, 433, 440, 441, 444, 449, 450, 453, 454, 454, 457, 459, 462, 472, 478, 480, 484, 484, 490, 491, 491, 518, 520, 536, 537, 545, 545, 549, 549, 549, 550, 559, 561, 562, 564, 565, 567, 578, 580, 583, 587, 587, 588, 589, 593, 595, 597, 604, 606, 610, 610, 611, 613, 616, 617, 618, 621, 622, 624, 624, 628, 629, 634, 636, 636, 640, 641], "M": [50, 50, 54, 54, 56, 57, 65, 65, 80, 81, 85, 85, 87, 87, 87, 89, 94, 95, 96, 98, 98, 98, 108, 108, 110, 110, 111, 112, 113, 114, 114, 115, 118, 119, 119, 119, 125, 125, 125, 126, 129, 129, 136, 138, 141, 142, 149, 150, 157, 158, 161, 161, 167, 167, 171, 172, 172, 172, 174, 174, 179, 179, 191, 192, 202, 202, 210, 210, 218, 219, 227, 227, 227, 229, 229, 230, 237, 239, 251, 254, 254, 254, 262, 263, 287, 287, 303, 304, 307, 308, 318, 319, 319, 321, 326, 330, 331, 333, 334, 336, 338, 339, 350, 351, 357, 358, 359, 360, 361, 362, 362, 363, 365, 366, 368, 370, 372, 372, 377, 378, 379, 379, 379, 383, 387, 393, 394, 398, 409, 410, 414, 416, 419, 421, 421, 422, 430, 430, 432, 438, 439, 440, 448, 452, 454, 456, 457, 459, 471, 475, 478, 478, 480, 484, 484, 484, 496, 496, 519, 520, 533, 535, 546, 547, 548, 549, 550, 551, 551, 556, 562, 564, 567, 570, 573, 575, 584, 585, 586, 588, 589, 591, 604, 606, 607, 610, 612, 613, 615, 616, 620, 620, 622, 624, 625, 625, 625, 626, 628, 629, 632, 634, 637, 641], "R": [51, 51, 53, 53, 53, 69, 69, 69, 80, 80, 80, 85, 85, 85, 90, 90, 94, 94, 94, 103, 103, 103, 107, 107, 108, 108, 108, 116, 116, 116, 116, 116, 118, 118, 118, 120, 121, 121, 121, 127, 127, 127, 134, 135, 135, 135, 153, 158, 158, 158, 159, 164, 164, 164, 167, 167, 167, 168, 168, 184, 184, 192, 192, 192, 202, 202, 202, 212, 212, 212, 218, 232, 232, 232, 235, 238, 238, 238, 259, 259, 259, 261, 261, 261, 299, 299, 300, 300, 300, 315, 315, 315, 321, 323, 323, 323, 328, 328, 337, 338, 338, 338, 342, 342, 342, 356, 356, 356, 362, 362, 362, 364, 364, 373, 373, 373, 374, 374, 378, 378, 378, 380, 380, 380, 388, 388, 388, 393, 393, 393, 412, 415, 415, 417, 417, 425, 427, 427, 427, 440, 440, 440, 456, 456, 456, 467, 467, 467, 473, 473, 473, 492, 492, 492, 494, 494, 494, 500, 511, 511, 511, 544, 547, 547, 549, 549, 549, 550, 550, 550, 552, 552, 563, 572, 581, 581, 581, 583, 583, 583, 607, 607, 607, 612, 612, 612, 614, 614, 614, 620, 620, 620, 620, 620, 627, 627, 627, 628, 628, 628, 628, 628, 635, 641]}, "dispersion_cm-1": {"(ζ, 0, 0)": {"ζ = 0": [0, 0, 0, 70, 70, 70, 72, 72, 72, 74, 74, 74, 84, 84, 84, 93, 93, 93, 95, 95, 95, 101, 101, 106, 106, 106, 114, 114, 118, 118, 118, 121, 121, 121, 125, 125, 125, 129, 132, 132, 132, "…", 616, 616, 616, 621, 621, 628, 634, 634, 634, 642, 642, 642], "ζ = 1/4*": [21, 22, 44, 59, 63, 70, 73, 75, 76, 77, 78, 78, 82, 85, 85, "…", 635, 635, 639, 641, 641], "ζ = 1/2": [41, 42, 44, 44, 71, 71, 75, 76, 77, 77, 79, 80, 83, 84, 88, "…", 634, 636, 636, 640, 641]}, "(ζ, ζ, 0)": {"ζ = 0": [0, 0, 0, 70, 70, 70, 72, 72, 72, 74, 74, 74, 84, 84, 84, 93, 93, 93, 95, 95, 95, 101, 101, 106, 106, 106, 114, 114, 118, 118, 118, 121, 121, 121, 125, 125, 125, 129, 132, 132, 132, "…", 616, 616, 616, 621, 621, 628, 634, 634, 634, 642, 642, 642], "ζ = 1/4*": [30, 31, 58, 61, 62, 66, 67, 72, 77, 77, 78, 83, 83, 86, 86, "…", 633, 636, 638, 639, 641], "ζ = 1/2": [50, 50, 54, 54, 57, 57, 65, 65, 80, 81, 85, 85, 87, 87, 87, "…", 629, 632, 634, 637, 641]}, "(ζ, ζ, ζ)": {"ζ = 0": [0, 0, 0, 70, 70, 70, 72, 72, 72, 74, 74, 74, 84, 84, 84, 93, 93, 93, 95, 95, 95, 101, 101, 106, 106, 106, 114, 114, 118, 118, 118, 121, 121, 121, 125, 125, 125, 129, 132, 132, 132, "…", 616, 616, 616, 621, 621, 628, 634, 634, 634, 642, 642, 642], "ζ = 1/4*": [37, 37, 61, 62, 63, 66, 67, 69, 71, 79, 82, 83, 86, 86, 88, "…", 632, 636, 637, 637, 641], "ζ = 1/2": [51, 51, 53, 53, 53, 69, 69, 69, 80, 80, 80, 85, 85, 85, 90, 90, 94, 94, 94, 103, 103, 103, 107, 107, 108, 108, 108, 116, 116, 116, 116, 116, 118, 118, 118, 120, 121, 121, "…", 627, 627, 627, 628, 628, 628, 628, 628, 635, 641]}}, "density_of_states": {"bin_width_cm-1": 40, "percent_of_modes": [0, 5, 11, 9, 7, 7, 3, 3, 9, 9, 6, 6, 4, 5, 6, 10, 1]}, "mean_frequency_cm-1": 335, "mean_frequency_by_element_cm-1": {"La": 129, "Ir": 190, "O": 430}, "debye_temperature_of_the_mean_frequency_K": 642, "widest_gap_cm-1": 11, "branch_groups": [{"branches": 158, "range_cm-1": [0, 500], "kinetic_energy_percent": {"O": 56, "La": 23, "Ir": 22}}, {"branches": 46, "range_cm-1": [511, 642], "kinetic_energy_percent": {"O": 96}}], "zero_point_energy_meV_per_atom": 62.2, "vibrational_free_energy_meV_per_atom": {"50 K": 62, "100 K": 60, "200 K": 50, "298 K": 32, "600 K": -60, "1000 K": -237}, "vibrational_entropy_J_per_K_mol_atoms": {"50 K": 1.7, "100 K": 5.7, "200 K": 14.0, "298 K": 21.0, "600 K": 36.3, "1000 K": 48.5}, "isochoric_heat_capacity_J_per_K_mol_atoms": {"50 K": 3.6, "100 K": 8.4, "200 K": 15.7, "298 K": 19.6, "600 K": 23.3, "1000 K": 24.3}, "isochoric_specific_heat_at_298_K_J_per_g_K": 0.284, "mean_on_site_force_constant_N_per_m": {"La": 170, "Ir": 583, "O": 193}, "rms_displacement_along_one_axis_at_298_K_Å": {"La": 0.077, "Ir": 0.055, "O": 0.08}, "rms_displacement_along_one_axis_at_0_K_Å": {"La": 0.034, "Ir": 0.025, "O": 0.054}}, "structure": {"origin_choice": 2, "cell": {"a": 9.501}, "sites": [["La", "4b", 0, 0, 0], ["La", "8e", 0.3863, 0.3863, 0.3863], ["Ir", "12g", 0.0926, 0.75, 0.25], ["O", "8e", 0.1444, 0.1444, 0.1444], ["O", "12f", 0.614, 0.25, 0.25], ["O", "24h", 0.042, 0.0852, 0.747]], "relaxed_in": "r²SCAN", "starting_structure": "a measured one from the Crystallography Open Database"}, "ground_state": {"method": "r²SCAN", "program": "dft", "energy_above_hull_meV_per_atom": 0, "magnetic_order": "ferrimagnetic", "kind_of_order_is_decided_in_this_method": false}, "notes_on_the_results": {"notes": ["The zone's boundary is listed only where a wave doubles the cell. The softest mode there has 44% of its kinetic energy on Ir, 41% on La and 14% on O, and moves the atoms mostly across the wavevector.", "It's calculated as a metal, without LO–TO splitting, so if the real crystal has a gap, the top of each band of modes may be too low.", "The remaining notes are on the crystal's structure and ground state.", "The magnetic order is undecided, since the lowest states are too close to rank with confidence.", "Spin–orbit coupling takes the ground state's largest spin moment from 0.44 to 0.14 μB."]}, "run_times": {"this_property": ["r²SCAN single point, 37 runs (68 atoms, 4×4×4 k-mesh, spin-polarised): 1.8 to 9.0 min each on 16 vCPUs (AMD EPYC), summing to 3.9 h.", "r²SCAN single point, 121 runs (136 atoms, 32 k-points, spin-polarised): 5.4 to 13 min each on 32 vCPUs (AMD EPYC), summing to 16 h.", "phonopy, phonon spectrum and thermal properties from given force constants (68 atoms): 3 s on 4 vCPUs (AMD EPYC).", "phonopy, phonon density of states from given force constants (68 atoms): 2 s on 4 vCPUs (AMD EPYC).", "phonopy, phonon dispersion from given force constants (68 atoms): 2 s on 4 vCPUs (AMD EPYC).", "Together these used 584 vCPU-hours."]}}